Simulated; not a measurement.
{"formula": "C9H11MnN9O2", "space_group": "C2/c", "property": "magnetic ground state among collinear orders", "method": {"name": "r²SCAN+rVV10", "program": "dft", "known_error": "On insulators without a U in our tests, it told rightly whether a magnet has a net moment or is an antiferromagnet in 124 of 135, missed measured ordered moments by 0.4 μB on average, and gave an order to 9 of 22 that really have none. Its competing phases and elements may have used one too. Put on one zero, their energies agreed within 0.13 meV per atom in nine of ten, but about one magnetic run in fifty ended in another state."}, "notes": ["The moments are spins alone, and a site's is that within a sphere whose radius is about 0.4 of its atom's shortest bond.", "A label such as N4 counts that element's sites, in the structure's order.", "r²SCAN makes azides too stable beside N₂. So an azide can seem stable though the real one would release energy by giving off N₂.", "Without a U, the gap in r²SCAN+rVV10 of a compound with moments on an open d shell can be several times too narrow."], "caution": "Some of these results are doubtful; see the notes after them.", "structure": {"cell": {"a": 17.115, "b": 11.692, "c": 6.374, "beta": 106.22}, "sites": [["Mn", "4e", 0, 0.0697, 0.25], ["C", "4e", 0, 0.5015, 0.25], ["C", "8f", 0.0679, 0.323, 0.2527], ["C", "8f", 0.0706, 0.442, 0.2567], ["C", "8f", 0.1386, 0.2533, 0.2446], ["C", "8f", 0.2174, 0.3079, 0.2494], ["O", "8f", 0.1855, 0.0766, 0.2037], ["N", "4e", 0, 0.2654, 0.25], ["N", "8f", 0.0619, 0.0783, 0.6154], ["N", "8f", 0.0796, 0.1725, 0.6913], ["N", "8f", 0.0968, 0.2628, 0.7592], ["N", "8f", 0.123, 0.1457, 0.2235], ["H", "4e", 0, 0.5939, 0.25], ["H", "8f", 0.126, 0.4877, 0.2604], ["H", "8f", 0.1557, 0.0031, 0.1712], ["H", "8f", 0.21, 0.3607, 0.1034], ["H", "8f", 0.2375, 0.3637, 0.3922], ["H", "8f", 0.2363, 0.2559, 0.7475]], "relaxed_in": "r²SCAN+rVV10", "starting_structure": "a measured one from the Crystallography Open Database"}, "values": {"magnetic_order": "ferromagnetic", "kind_of_order_is_decided_in_this_method": false, "net_moment_μB_per_formula_unit": 5.0, "magnetisation_T": 0.19, "site_moments_μB": {"Mn": 4.24, "N4": 0.03}, "list_of_orders": [{"order": "spins opposed in none of the Mn–Mn pairs at 3.58 Å and half at 9.27 Å", "energy_meV_per_magnetic_atom": -0.1}, {"order": "spins opposed in none of the Mn–Mn pairs at 3.58 Å and all at 9.27 Å", "energy_meV_per_magnetic_atom": 0.0}, {"order": "parallel spins", "energy_meV_per_magnetic_atom": 0}, {"order": "spins opposed in half of the Mn–Mn pairs at 3.58 Å and all at 9.27 Å", "energy_meV_per_magnetic_atom": 4.0}, {"order": "spins opposed in all of the Mn–Mn pairs at 3.58 Å and all at 9.27 Å", "energy_meV_per_magnetic_atom": 8.4}]}, "ground_state": {"method": "r²SCAN+rVV10", "program": "dft", "energy_above_hull_meV_per_atom": 364}, "notes_on_the_results": {"notes": ["By their coarse meshes of k-points, the list's energies can be several meV off.", "The magnetic order is undecided, since the lowest states are too close to rank with confidence. One of them has opposed spins and no net moment, and the values are for another.", "No state is clearly lower than this one, of those found from nine collinear starts. The list's distances and energies, per Mn, are from rougher runs with fewer k-points, on the structure relaxed from parallel spins. With the full k-points, and relaxed only where that promised a gain, the best other state lies 0.1 meV per Mn lower. That is so slight that parallel spins are shown by convention. The list leaves out further states, from +4.0 up."]}}